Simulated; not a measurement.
{"formula": "C14H9CuN6S", "space_group": "Ama2", "property": "effective masses", "method": {"name": "r²SCAN+rVV10 without spin–orbit coupling or phonons, as the bare bands' conductivity masses, averaged over each edge's carriers at 300 K", "program": "The DFT code and BoltzTraP2 26.3.1"}, "notes": ["A carrier's mass is the harmonic mean over directions.", "The distance to the next band is the least at one k-point, among the states within 0.1 eV of the edge.", "A density-of-states mass gives the effective density of states at 300 K, and can lie under the conductivity mass where a band isn't parabolic.", "Values are capped at 50 mₑ. A heavier mass is only rough, and the interpolation's noise can make it far too light.", "Coordinates of k are in the reciprocal axes of the conventional cell.", "The remaining notes are on the crystal's structure and ground state.", "r²SCAN+rVV10 puts Cu's and Ag's filled d levels too high, so such a compound's gap is typically 0.6 to 1.1 eV too narrow, and can close."], "caution": "Some of these results are doubtful; see the notes after them.", "values": {"electron_mass_mₑ": 3.5, "electron_masses_by_direction_mₑ": {"along a": 3.3, "along b": 3.4, "along c": 3.8}, "electron_density_of_states_mass_mₑ": 2.8, "effective_density_of_conduction_states_at_300_K_per_cm3": 1.2e+20, "conduction_bottom_at": "zone-boundary point k = (0, 1, 0)", "distance_to_the_next_conduction_band_eV": 0.0, "hole_mass_mₑ": 2.1, "hole_masses_by_direction_mₑ": {"along b": 1.3, "along c": 1.4, "along a": "over 50"}, "hole_density_of_states_mass_mₑ": 3.6, "effective_density_of_valence_states_at_300_K_per_cm3": 1.7e+20, "valence_top_at": "zone-boundary point k = (0, 1, 0)", "distance_to_the_next_valence_band_eV": 0.0}, "structure": {"cell": {"a": 20.461, "b": 8.796, "c": 7.277}, "sites": [["Cu", "4b", 0.25, 0.0034, 0.0085], ["C", "4a", 0, 0, 0.149], ["C", "4b", 0.25, 0.1745, 0.6526], ["C", "8c", 0.0385, 0.4078, 0.3827], ["C", "8c", 0.083, 0.3053, 0.2838], ["C", "8c", 0.092, 0.3148, 0.0939], ["C", "8c", 0.1184, 0.1953, 0.3793], ["C", "8c", 0.1368, 0.2201, 0.0095], ["C", "8c", 0.1614, 0.1034, 0.2839], ["N", "4a", 0, 0, 0.7847], ["N", "4b", 0.25, 0.3045, 0.6156], ["N", "8c", 0.0397, 0.4021, 0.5671], ["N", "8c", 0.172, 0.1164, 0.1024], ["H", "4a", 0, 0, 0.2984], ["H", "8c", 0.0651, 0.3975, 0.014], ["H", "8c", 0.1128, 0.1828, 0.5263], ["H", "8c", 0.1461, 0.2277, 0.863], ["H", "8c", 0.1892, 0.0163, 0.3546], ["S", "4b", 0.25, -0.0078, 0.6972]], "relaxed_in": "r²SCAN+rVV10", "starting_structure": "a measured one from the Crystallography Open Database"}, "ground_state": {"method": "r²SCAN+rVV10", "program": "dft", "energy_above_hull_meV_per_atom": 235, "magnetic_order": "none"}, "notes_on_the_results": {"notes": ["Holes, whose edge lies at the zone-boundary point k = (0, 1, 0): 1.30 mₑ along b, 1.45 along c and over 620 along a, with a harmonic mean of 2.05. Their density-of-states mass, with all bands and valleys, is 3.60 mₑ. At the edge's own wavevector, the next band lies 0.01 eV lower. Among the states within 0.1 eV of the edge, that vertical distance falls to zero.", "The gap of these bands, 0.58 eV, is well under HSE06's with spin–orbit coupling, 1.40, so their edges may be other states than the real ones, or have other shapes."], "on_the_method": {"known_error": "We have no test on bands as narrow as its electrons', whose masses depend strongly on the functional, and whose real carriers often hop as small polarons."}}, "run_times": {"this_property": ["r²SCAN+rVV10 single point with band energies, 6 runs (62 atoms, 48 k-points): from 32 s (bands at 26 k-points) to 3.5 min (bands at 320 k-points) on 16 vCPUs (AMD EPYC), summing to 11 min.", "BoltzTraP2, band interpolation and Boltzmann transport (62 atoms, 8 bands, 299 irreducible k-points): 9 s on 4 vCPUs (AMD EPYC).", "Together these used 2.8 vCPU-hours."]}}